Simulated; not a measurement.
{"formula": "Y2CoNi", "space_group": "Amm2", "property": "altermagnetism and spin splitting", "method": {"name": "r²SCAN", "program": "dft", "known_error": "Its classing of a given order agreed with a second analysis for all 137 antiferromagnets in our tests, so it is as sure as the calculated order and structure."}, "notes": ["The remaining notes are on the crystal's structure and ground state.", "r²SCAN puts the magnetic metals Cr, Fe and Co too low in energy beside many of their compounds, so one that has been made can seem unstable, most of all where that element is among its competing phases.", "r²SCAN can give a metal moments that are too large, or that the real one lacks, and can choose the wrong order."], "values": {"is_altermagnet": false, "largest_spin_moment_within_a_sphere_μB": 1.52}, "structure": {"cell": {"a": 3.879, "b": 3.838, "c": 11.124}, "sites": [["Y", "2a", 0, 0, 0], ["Y", "2b", 0.5, 0, 0.2811], ["Co", "2a", 0, 0, 0.6992], ["Ni", "2b", 0.5, 0, 0.573]], "relaxed_in": "r²SCAN", "starting_structure": "a calculated one from the Alexandria database"}, "ground_state": {"method": "r²SCAN", "program": "dft", "energy_above_hull_meV_per_atom": 47, "magnetic_order": "antiferromagnetic"}, "notes_on_the_results": {"notes": ["In the calculated order, spins are parallel out to 5.46 Å, and opposed in half of the Co–Co pairs at 5.88 Å and in half at 7.05 Å. The real crystal's pattern can be another.", "It isn't an altermagnet, since a translation takes one spin's atoms to the other's, which makes the two spins' bands the same at every k-point. None of the orders that were searched is one."]}}